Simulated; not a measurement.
{"formula": "CaIr4Ge6", "space_group": "I-42m", "property": "Bader charges", "method": {"name": "r²SCAN, with Bader's analysis of the density", "program": "our DFT code", "known_error": "In our tests on over 100 crystals, our DFT code's and VASP's mean charges of an element differed by 0.01 e in the median, and by about 0.3 e at most, in perchlorates, where our DFT code's match a calculation with all the electrons."}, "notes": ["A Bader charge is not an oxidation state: in a salt it's usually smaller, and in an alloy it also counts how the atoms share the space.", "Our own script averages the atoms' charges, and gives any maximum of the density on a bond between two like atoms of a non-metal or metalloid to those atoms.", "Electrons between the atoms, as in an electride, count as an atom's unless the density has a maximum there.", "The values leave out spin–orbit coupling."], "values": {"mean_charges_e": {"Ca": 1.44, "Ir": -0.94, "Ge": 0.39}, "mean_basin_volumes_Å3": {"Ca": 12.9, "Ir": 20.7, "Ge": 16.6}}, "structure": {"cell": {"a": 6.591, "c": 8.995}, "sites": [["Ca", "2a", 0, 0, 0], ["Ir", "8i", 0.1825, 0.1825, 0.4147], ["Ge", "4c", 0, 0.5, 0], ["Ge", "8i", 0.1673, 0.1673, 0.6985]], "relaxed_in": "r²SCAN", "starting_structure": "a calculated one from the Open Quantum Materials Database"}, "ground_state": {"method": "r²SCAN", "program": "our DFT code", "energy_above_hull_meV_per_atom": 0, "magnetic_order": "none"}, "run_times": {"this_property": ["Our DFT code, r²SCAN single point with Bader charges (11 atoms, 8×8×8 k-mesh): 46 s on 4 vCPUs (AMD EPYC)."]}}